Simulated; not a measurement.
{"formula": "CoB2S4O16", "space_group": "P2_1/c", "property": "surface energy and band edges", "of": {"face": "(1 0 -2)", "termination": "half a plane of O, with half a plane of O at 1.18 Å and S at 1.42 Å beneath it as cut"}, "method": {"name": "r²SCAN+U (U = 2.3 eV on Co) on a slab, with HSE06 for the band edges that are marked so", "program": "dft", "known_error": "Magnets with a gap are untested, and on ten faces of other crystals ionisation energies were on average 0.8 eV too low in r²SCAN and 0.4 eV off in HSE06, and up to 1.7 and 1.1 too low. No slab in those tests had a U."}, "notes": ["The slab was started in the crystal's magnetic order, and no other was tried at the face.", "The moments are sizes, for each element's outermost atoms, however deep those lie. Each is within a sphere whose radius is about 0.4 of its atom's shortest bond, so a change in that bond at the face changes the value by that alone.", "The cut isn't flat, but goes round some atoms.", "The cut breaks 3.5 Co–O (2.10 Å) bonds per nm², for the two new faces together.", "In the slab's middle, the orbitals that have a U started from the crystal's own filling. Near its faces they went on from a thinner slab's, which had started from that too. The free atoms were slightly shaken. The outer ions' other fillings weren't searched, and one may lie lower.", "The slab is bare and stoichiometric. A learned potential (PET-OMat) chose its cut and starting positions, from which r²SCAN+U relaxed it, with its middle held. A reconstruction may have been missed.", "The remaining notes are on the crystal's structure and ground state.", "In our tests on oxides, the gap in r²SCAN with a U missed measured ones by 0.5 eV on average, and was about as often too wide as too narrow.", "r²SCAN+U can choose the wrong magnetic order, or give one to a crystal that really has none."], "caution": "Some of these results are doubtful; see the notes after them.", "structure": {"cell": {"a": 7.896, "b": 8.138, "c": 9.624, "beta": 118.71}, "sites": [["Co", "2a", 0, 0, 0], ["B", "4e", 0.2813, 0.0518, 0.6297], ["S", "4e", 0.0025, 0.6241, 0.1659], ["S", "4e", 0.4463, 0.15, 0.1669], ["O", "4e", -0.0001, 0.1351, 0.1865], ["O", "4e", 0.0618, 0.73, 0.6165], ["O", "4e", 0.1283, 0.0209, 0.6745], ["O", "4e", 0.2011, 0.0726, 0.4569], ["O", "4e", 0.2888, 0.034, 0.0866], ["O", "4e", 0.3701, 0.2017, 0.7184], ["O", "4e", 0.4179, 0.5818, 0.1671], ["O", "4e", 0.452, 0.6953, 0.4151]], "relaxed_in": "r²SCAN+U (U = 2.3 eV on Co)", "starting_structure": "a calculated one from the Open Quantum Materials Database", "slab": {"atoms": 230, "thickness_A": 23.8, "surface_cell": {"a": 8.14, "b": 14.0, "gamma": 90.0}}}, "values": {"surface_energy_J_per_m2": 0.2, "ionisation_energy_eV": 9.15, "electron_affinity_eV": 5.25, "ionisation_energy_hse06_eV": 9.74, "electron_affinity_hse06_eV": 4.66, "gap_at_face_eV": 3.9, "tensile_surface_stress_averaged_over_directions_N_per_m": 0.4, "outer_atoms_move_out_from_slab_middle_A": {"O": 0.0}, "moment_within_spheres_of_topmost_atoms_μB": {"Co": 2.6}, "their_moment_within_spheres_in_the_crystal_μB": {"Co": 2.65}}, "ground_state": {"method": "r²SCAN+U", "program": "dft", "energy_above_hull_meV_per_atom": 0, "magnetic_order": "antiferromagnetic"}, "notes_on_the_results": {"notes": ["In HSE06 the crystal and the slab may have their open shells in different states, so its band edges are less sure."]}, "run_times": {"this_property": ["The learned potential PET-OMat, first guess at the structure, which DFT may not use (46 atoms): 14 s on 4 vCPUs (Intel Xeon).", "The learned potential PET-OMat, screening and relaxations of candidate slabs, 4 runs: from 3.9 min (at most 96 atoms, 1 face) to 13 min (at most 200 atoms, 6 faces) on 16 vCPUs, summing to 33 min.", "r²SCAN+U relaxation in a fixed cell, 8 runs (spin-polarised): from 77 s (46 atoms, 36 k-points, 7 steps) to 17 min (92 atoms, 6 k-points, cell with vacuum, 20 steps) on 16 vCPUs, summing to 59 min.", "r²SCAN+U single point, 10 runs (spin-polarised): from 17 s (46 atoms, 3×3×3 k-mesh) to 4.0 min (230 atoms, 6 k-points, cell with vacuum) on 16 vCPUs, summing to 17 min.", "r²SCAN+U single point with band energies, 4 runs (spin-polarised): from 10 s (46 atoms, 12 k-points, bands at 1 k-point) to 14 min (230 atoms, 6 k-points, bands at 17 k-points, cell with vacuum) on 16 vCPUs, summing to 21 min.", "HSE06 single point with band energies (46 atoms, 12 k-points, bands at 1 k-point, spin-polarised): 83 s on 16 vCPUs (AMD EPYC).", "HSE06 single point, 2 runs (spin-polarised, cell with vacuum): 94 min (92 atoms, 4 k-points) and 3.6 h (138 atoms, 2 k-points) on 32 vCPUs.", "Together these used 199 vCPU-hours.", "These runs were for 3 cuts of its faces together."]}}